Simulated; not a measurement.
{"formula": "PdPtAg4", "space_group": "Pmmm", "property": "relaxed structure and formation energy", "method": {"name": "r²SCAN", "program": "our DFT code", "known_error": "On alloys and other crystals with few anions or none in our tests, it missed measured formation enthalpies by 0.05 eV per atom and volumes by 1.5% on average. Its competing phases and elements may have used any of our builds. Put on one zero, their energies agreed within 0.13 meV per atom in nine of ten, but about one magnetic run in fifty ended in another state."}, "notes": ["A learned potential took the relaxation's first steps, and DFT finished it. No distortion of lower symmetry was looked for, except any that an order of spins or orbitals brings, so the crystal may be unstable against one.", "The values with spin–orbit coupling rest on a further run, with no atom moved. All the others leave it out. In our tests on six compounds, our DFT code and VASP differed by 0.01 eV per atom on average in the coupling's effect on the formation energy.", "The hull is built from a list of measured and predicted phases of these elements, in the same method. Most of those were relaxed by a learned potential and then loosely by DFT, which in a few left the potential's cell as it was.", "In our tests the cohesive energies of 22 transition metals missed by 0.4 eV per atom on average, and a compound carries its elements' errors in proportion.", "The states at the Fermi level are averaged over about 0.1 eV.", "A label such as Ag1 counts that element's sites, in the structure's order.", "The formation energy is relative to fcc Pd (ferromagnetic in r²SCAN, unlike the real metal; the moments lower that metal by about 10 meV per Pd atom), fcc Pt and fcc Ag.", "Our list of phases has no other structure of this formula, so none was compared."], "values": {"formation_energy_eV_per_atom": -0.043, "energy_above_hull_meV_per_atom": 35, "cohesive_energy_eV_per_atom": 3.59, "band_gap_eV": 0.0, "states_at_fermi_level_per_eV_per_atom": 0.27, "unenhanced_sommerfeld_coefficient_mJ_per_K2_per_mol_of_atoms": 0.64, "density_g_per_cm3": 12.35, "volume_Å3_per_atom": 16.42, "magnetic_order": "none", "formation_energy_with_spin_orbit_eV_per_atom": -0.032, "band_gap_with_spin_orbit_eV": 0.0, "states_at_fermi_level_with_spin_orbit_per_eV_per_atom": 0.29, "dimensions_of_bonding": 3, "is_polar": false, "nearest_neighbours_Å": {"Ag–Ag": 2.81, "Pd–Pd": 2.83, "Pt–Pt": 2.83}, "neighbours": {"Pd": "2 Pd at 2.83 Å and 10 Ag at 2.85 Å [cuboctahedron]", "Pt": "2 Pt at 2.83 Å and 10 Ag at 2.86 Å [cuboctahedron]", "Ag1": "7 Ag (3 at 2.83 and 4 at 2.87 Å), 1 Pd at 2.85 Å and 4 Pt at 2.86 Å [cuboctahedron]", "Ag2": "7 Ag (1 at 2.81, 2 at 2.83 and 4 at 2.87 Å), 4 Pd at 2.85 Å and 1 Pt at 2.86 Å [cuboctahedron]"}, "lowest_mixture_of_other_formulas": [{"formula": "PdAg3", "space_group": "P4/mmm", "share_of_atoms": 0.667, "formation_energy_eV_per_atom": -0.075, "structure_is_by_analogy": true}, {"formula": "PtAg", "space_group": "R-3m", "share_of_atoms": 0.333, "formation_energy_eV_per_atom": -0.082, "structure_is_from": "the Materials Project"}], "energy_above_that_mixture_meV_per_atom": 35}, "structure": {"cell": {"a": 2.833, "b": 4.079, "c": 8.529}, "sites": [["Pd", "1a", 0, 0, 0], ["Pt", "1h", 0.5, 0.5, 0.5], ["Ag", "2q", 0, 0, 0.3344], ["Ag", "2t", 0.5, 0.5, 0.1645]], "relaxed_in": "r²SCAN", "before_relaxation": {"source": "a calculated one from the Alexandria database", "space_group": "Pmmm", "cell": {"a": 2.828, "b": 4.156, "c": 8.667}, "sites": [["Pd", "1a", 0, 0, 0], ["Pt", "1h", 0.5, 0.5, 0.5], ["Ag", "2q", 0, 0, 0.3348], ["Ag", "2t", 0.5, 0.5, 0.1644]]}}, "notes_on_the_results": {"notes": ["No lower state came from starting with parallel or opposed spins."]}, "run_times": {"relaxation_and_ground_state": ["The learned potential PET-MAD, first guess at the structure, which DFT may not use (6 atoms): 11 s on 4 vCPUs (AMD EPYC).", "Our DFT code, r²SCAN single point, 14 runs: from 7 s (6 atoms, 320 k-points, light settings) to 31 s (12 atoms, 168 k-points, spin-polarised, light settings) on 4 vCPUs (AMD EPYC), summing to 3.9 min.", "Our DFT code, r²SCAN relaxation (6 atoms, 378 k-points, 6 steps): 24 s on 4 vCPUs (AMD EPYC).", "Our DFT code, r²SCAN relaxation (6 atoms, 864 k-points, 5 steps): 12 s on 16 vCPUs (AMD EPYC).", "Our DFT code, r²SCAN single point with band energies (6 atoms, 420 k-points, bands at 381 k-points): 9 s on 16 vCPUs (AMD EPYC).", "Our DFT code, r²SCAN single point with density of states (6 atoms, 216 k-points, 1,728-point k-mesh for the density of states): 19 s on 4 vCPUs (AMD EPYC).", "Our DFT code, r²SCAN+SOC single point with density of states (6 atoms, 216 k-points, 1,728-point k-mesh for the density of states): 24 s on 16 vCPUs (AMD EPYC).", "Together these used 31 vCPU-minutes."]}}